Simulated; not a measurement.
{"formula": "(C6H8N4)I2", "space_group": "C2/m", "property": "phonon spectrum", "method": {"name": "harmonic phonons by finite displacements in r²SCAN+rVV10", "program": "The DFT code for the forces and phonopy 4.13 for the interpolation, with our own scripts for the force constants and sums", "known_error": "In our tests of r²SCAN on insulators without moments, the highest optical frequency at Γ, without any longitudinal shift, was typically 1.3% from the measured one (91 crystals) and the entropy at 298 K 1.2% (62), with nine in ten within about 6 and 4%, but one soft polar mode was 30% too low."}, "notes": ["The force constants are from frozen waves at 6 distinct wavevectors, on a superlattice that is at least 10 Å across.", "The LO–TO splitting is from Born charges and ε∞ found by perturbation theory with r²SCAN.", "The optical frequencies at Γ are without the shift of the longitudinal modes.", "The sums over the modes are given whether or not the crystal survives to each temperature, and leave out anharmonicity and thermal expansion.", "The low modes, which move whole molecules or free atoms against one another, weren't tested against measurement.", "An instability between the calculated wavevectors could be missed, as could a weak one to a uniform strain.", "The Debye temperature is that of a Debye spectrum with the same mean frequency, and can lie far from the usual one, which rests on the sound waves.", "The dispersion's lines are in the reciprocal axes of the conventional cell, and run from Γ up to the wave that doubles the primitive cell. A point with * is interpolated, which is least sure for the lowest branches, and can make a real mode imaginary. At ζ = 0 the longitudinal modes have their shift for that direction.", "Wavevectors q are in the reciprocal axes of the conventional cell.", "The values leave out spin–orbit coupling.", "The remaining notes are on the crystal's structure and ground state.", "In a crystal of molecules, the gap in r²SCAN+rVV10 was typically 35 to 45% narrower than by G₀W₀ in our tests.", "With spin–orbit coupling a gap in r²SCAN+rVV10 is usually too narrow, so it needn't be nearer the real one than the gap without."], "caution": "Some of these results are doubtful; see the notes after them.", "structure": {"cell": {"a": 13.469, "b": 7.499, "c": 5.145, "beta": 107.75}, "sites": [["C", "4i", 0.0367, 0, 0.1359], ["C", "8j", 0.0796, 0.1484, 0.2951], ["H", "8j", 0.0679, 0.2896, 0.257], ["H", "8j", 0.1863, 0.1592, 0.6987], ["N", "8j", 0.1442, 0.0891, 0.5299], ["I", "4i", 0.3422, 0, 0.1441]], "relaxed_in": "r²SCAN+rVV10", "starting_structure": "a measured one from the Crystallography Open Database"}, "values": {"has_imaginary_modes": null, "highest_frequency_cm-1": 3356, "optical_frequencies_at_gamma_cm-1": [39, 53, 68, 82, 90, 100, 109, 122, 130, 134, 149, 194, 378, 399, 443, 554, 566, 612, 663, 679, 689, 700, 703, 849, 864, 865, 867, 907, 937, 944, 991, 1054, 1097, 1104, 1105, 1152, 1184, 1205, 1236, 1288, 1400, 1403, 1427, 1459, 1469, 1528, 1548, 1558, 1651, 3232, 3234, 3234, 3237, 3312, 3314, 3318, 3338], "highest_longitudinal_frequency_at_gamma_cm-1": 3356, "frequencies_at_zone_boundary_cm-1": {"q = (1, 0, 0)": [24, 36, 46, 48, 59, 68, 79, 82, 92, 104, 108, 129, 142, 157, 192, 380, 400, 441, 557, 562, 625, 661, 688, 693, 696, 710, 854, 862, 865, 869, 906, 936, 945, 993, 1057, 1089, 1105, 1111, 1148, 1203, 1203, 1237, 1287, 1403, 1404, 1427, 1453, 1477, 1527, 1549, 1558, 1651, 3232, 3234, 3235, 3238, 3312, 3314, 3333, 3336], "q = (1/2, 1/2, 1/2)": [30, 43, 45, 60, 60, 65, 93, 93, 94, 102, 118, 126, 147, 162, 166, 387, 400, 445, 562, 570, 621, 648, 672, 679, 705, 710, 848, 861, 864, 874, 906, 937, 946, 993, 1052, 1102, 1104, 1118, 1158, 1160, 1211, 1239, 1291, 1403, 1404, 1430, 1456, 1468, 1529, 1554, 1556, 1652, 3232, 3234, 3235, 3237, 3316, 3317, 3329, 3332], "q = (0, 0, 1/2)": [33, 44, 45, 46, 52, 66, 86, 87, 90, 102, 123, 127, 143, 145, 168, 388, 404, 443, 560, 564, 628, 645, 683, 685, 697, 701, 857, 861, 862, 867, 907, 939, 944, 993, 1054, 1093, 1105, 1107, 1149, 1178, 1220, 1238, 1288, 1401, 1403, 1429, 1461, 1467, 1521, 1551, 1557, 1652, 3232, 3234, 3234, 3237, 3313, 3314, 3322, 3356], "q = (1/2, 1/2, 0)": [34, 37, 44, 60, 68, 73, 77, 86, 98, 104, 118, 130, 151, 158, 192, 378, 400, 444, 560, 564, 616, 658, 683, 689, 697, 704, 845, 864, 866, 877, 905, 938, 947, 988, 1054, 1102, 1108, 1114, 1158, 1167, 1202, 1240, 1290, 1400, 1408, 1428, 1457, 1470, 1532, 1553, 1557, 1651, 3232, 3234, 3235, 3238, 3316, 3321, 3327, 3339], "q = (1, 0, 1/2)": [37, 51, 52, 54, 59, 66, 82, 93, 94, 101, 110, 121, 144, 156, 164, 387, 400, 443, 555, 568, 628, 659, 675, 681, 701, 706, 861, 863, 863, 866, 908, 936, 947, 998, 1053, 1098, 1103, 1104, 1142, 1186, 1207, 1237, 1288, 1402, 1404, 1429, 1455, 1471, 1524, 1550, 1556, 1652, 3232, 3234, 3235, 3237, 3312, 3314, 3328, 3342]}, "dispersion_cm-1": {"(ζ, 0, 0)": {"ζ = 0": [0, 0, 0, 39, 53, 68, 90, 91, 100, 115, 122, 130, 134, 149, 195, 378, 399, 443, 554, 566, 623, 663, 679, 689, 703, 714, 854, 864, 865, 867, 908, 937, 944, 991, 1058, 1097, 1104, 1105, 1152, 1187, 1205, 1236, 1288, 1400, 1403, 1427, 1464, 1469, 1528, 1548, 1558, 1651, 3232, 3234, 3235, 3237, 3312, 3315, 3333, 3338], "ζ = 1/2*": [12, 29, 36, 40, 53, 65, 84, 87, 103, 107, 113, 130, 139, 153, 194, 379, 400, 442, 555, 564, 624, 662, 682, 691, 700, 712, 854, 863, 865, 868, 907, 936, 945, 992, 1057, 1092, 1105, 1108, 1149, 1194, 1205, 1237, 1288, 1402, 1403, 1427, 1457, 1474, 1527, 1548, 1558, 1651, 3232, 3234, 3235, 3237, 3312, 3315, 3332, 3338], "ζ = 1": [24, 36, 46, 48, 59, 68, 79, 82, 92, 104, 108, 129, 142, 157, 192, 380, 400, 441, 557, 562, 625, 661, 688, 693, 696, 710, 854, 862, 865, 869, 906, 936, 945, 993, 1057, 1089, 1105, 1111, 1148, 1203, 1203, 1237, 1287, 1403, 1404, 1427, 1453, 1477, 1527, 1549, 1558, 1651, 3232, 3234, 3235, 3238, 3312, 3314, 3333, 3336]}, "(0, ζ, 0)": {"ζ = 0": [0, 0, 0, 39, 53, 68, 82, 90, 109, 118, 122, 130, 140, 169, 194, 378, 399, 443, 555, 566, 612, 663, 684, 689, 700, 703, 849, 865, 865, 867, 907, 937, 946, 991, 1054, 1097, 1105, 1121, 1152, 1184, 1205, 1239, 1288, 1400, 1411, 1427, 1459, 1469, 1537, 1548, 1558, 1651, 3232, 3234, 3236, 3237, 3315, 3318, 3328, 3338], "ζ = 1/2*": [26, 42, 48, 62, 66, 74, 76, 83, 100, 102, 122, 126, 151, 160, 192, 378, 399, 444, 560, 563, 616, 658, 685, 686, 698, 704, 845, 863, 866, 877, 905, 938, 947, 989, 1054, 1104, 1106, 1115, 1157, 1168, 1202, 1241, 1290, 1400, 1409, 1428, 1456, 1471, 1532, 1552, 1557, 1651, 3232, 3234, 3235, 3238, 3315, 3325, 3326, 3338], "ζ = 1": [24, 36, 46, 48, 59, 68, 79, 82, 92, 104, 108, 129, 142, 157, 192, 380, 400, 441, 557, 562, 625, 661, 688, 693, 696, 710, 854, 862, 865, 869, 906, 936, 945, 993, 1057, 1089, 1105, 1111, 1148, 1203, 1203, 1237, 1287, 1403, 1404, 1427, 1453, 1477, 1527, 1549, 1558, 1651, 3232, 3234, 3235, 3238, 3312, 3314, 3333, 3336]}, "(0, 0, ζ)": {"ζ = 0": [0, 0, 0, 39, 53, 68, 82, 90, 100, 122, 122, 130, 134, 149, 195, 378, 399, 443, 554, 566, 614, 663, 679, 689, 700, 703, 851, 864, 865, 867, 908, 937, 944, 991, 1059, 1097, 1104, 1105, 1152, 1185, 1205, 1236, 1288, 1400, 1403, 1427, 1462, 1469, 1528, 1548, 1558, 1651, 3232, 3234, 3235, 3237, 3312, 3315, 3338, 3356], "ζ = 1/4*": [25, 27, 46, 52, 62, 66, 82, 85, 98, 99, 123, 132, 142, 149, 179, 384, 400, 442, 556, 566, 619, 658, 682, 688, 699, 700, 854, 863, 864, 867, 908, 936, 946, 994, 1057, 1093, 1106, 1107, 1146, 1188, 1206, 1237, 1287, 1403, 1404, 1428, 1455, 1473, 1525, 1549, 1558, 1651, 3232, 3234, 3235, 3237, 3312, 3315, 3330, 3356], "ζ = 1/2": [33, 44, 45, 46, 52, 66, 86, 87, 90, 102, 123, 127, 143, 145, 168, 388, 404, 443, 560, 564, 628, 645, 683, 685, 697, 701, 857, 861, 862, 867, 907, 939, 944, 993, 1054, 1093, 1105, 1107, 1149, 1178, 1220, 1238, 1288, 1401, 1403, 1429, 1461, 1467, 1521, 1551, 1557, 1652, 3232, 3234, 3234, 3237, 3313, 3314, 3322, 3356]}}, "density_of_states": {"bin_width_cm-1": 200, "percent_of_modes": [25, 3, 6, 10, 13, 10, 5, 13, 2, 0, 0, 0, 0, 0, 0, 0, 13]}, "mean_frequency_cm-1": 1086, "mean_frequency_by_element_cm-1": {"C": 884, "H": 1639, "N": 795, "I": 60}, "debye_temperature_of_the_mean_frequency_K": 2083, "widest_gap_cm-1": 1580, "branch_groups": [{"branches": 15, "range_cm-1": [0, 196], "kinetic_energy_percent": {"I": 40, "C": 27, "N": 25}}, {"branches": 1, "range_cm-1": [378, 388], "kinetic_energy_percent": {"C": 72, "N": 19}}, {"branches": 1, "range_cm-1": [399, 404], "kinetic_energy_percent": {"N": 52, "C": 40}}, {"branches": 1, "range_cm-1": [441, 445], "kinetic_energy_percent": {"C": 73, "H": 18}}, {"branches": 2, "range_cm-1": [554, 571], "kinetic_energy_percent": {"N": 68, "H": 25}}, {"branches": 1, "range_cm-1": [612, 630], "kinetic_energy_percent": {"C": 61, "H": 31}}, {"branches": 1, "range_cm-1": [645, 663], "kinetic_energy_percent": {"H": 50, "C": 46}}, {"branches": 4, "range_cm-1": [671, 720], "kinetic_energy_percent": {"H": 78, "C": 15}}, {"branches": 4, "range_cm-1": [845, 877], "kinetic_energy_percent": {"H": 70, "C": 29}}, {"branches": 1, "range_cm-1": [905, 909], "kinetic_energy_percent": {"C": 77, "N": 13, "H": 10}}, {"branches": 2, "range_cm-1": [935, 947], "kinetic_energy_percent": {"N": 61, "H": 20, "C": 19}}, {"branches": 1, "range_cm-1": [988, 998], "kinetic_energy_percent": {"C": 61, "H": 34}}, {"branches": 1, "range_cm-1": [1052, 1060], "kinetic_energy_percent": {"H": 66, "N": 22, "C": 12}}, {"branches": 3, "range_cm-1": [1089, 1121], "kinetic_energy_percent": {"H": 55, "C": 29, "N": 16}}, {"branches": 3, "range_cm-1": [1142, 1220], "kinetic_energy_percent": {"H": 59, "C": 22, "N": 19}}, {"branches": 1, "range_cm-1": [1236, 1241], "kinetic_energy_percent": {"H": 56, "C": 41}}, {"branches": 1, "range_cm-1": [1287, 1291], "kinetic_energy_percent": {"H": 69, "C": 26}}, {"branches": 2, "range_cm-1": [1400, 1411], "kinetic_energy_percent": {"C": 59, "H": 27, "N": 13}}, {"branches": 1, "range_cm-1": [1427, 1430], "kinetic_energy_percent": {"C": 79, "N": 10, "H": 10}}, {"branches": 2, "range_cm-1": [1453, 1477], "kinetic_energy_percent": {"N": 63, "C": 19, "H": 18}}, {"branches": 1, "range_cm-1": [1521, 1537], "kinetic_energy_percent": {"N": 48, "H": 30, "C": 22}}, {"branches": 2, "range_cm-1": [1548, 1558], "kinetic_energy_percent": {"C": 55, "N": 23, "H": 22}}, {"branches": 1, "range_cm-1": [1651, 1652], "kinetic_energy_percent": {"C": 92}}, {"branches": 4, "range_cm-1": [3232, 3238], "kinetic_energy_percent": {"H": 91}}, {"branches": 4, "range_cm-1": [3312, 3356], "kinetic_energy_percent": {"H": 92}}], "zero_point_energy_meV_per_atom": 201.9, "vibrational_free_energy_meV_per_atom": {"50 K": 201, "100 K": 199, "200 K": 191, "298 K": 179, "600 K": 121, "1000 K": 7}, "vibrational_entropy_J_per_K_mol_atoms": {"50 K": 2.6, "100 K": 5.8, "200 K": 10.2, "298 K": 13.7, "600 K": 22.8, "1000 K": 31.9}, "isochoric_heat_capacity_J_per_K_mol_atoms": {"50 K": 3.7, "100 K": 5.4, "200 K": 7.6, "298 K": 10.0, "600 K": 15.9, "1000 K": 19.7}, "isochoric_specific_heat_at_298_K_J_per_g_K": 0.514, "mean_on_site_force_constant_N_per_m": {"C": 830, "H": 235, "N": 897, "I": 32}, "rms_displacement_along_one_axis_at_298_K_Å": null, "rms_displacement_along_one_axis_at_0_K_Å": null, "rms_displacement_by_axis_at_298_K_Å": null}, "ground_state": {"method": "r²SCAN+rVV10", "program": "dft", "energy_above_hull_meV_per_atom": 240, "magnetic_order": "none"}, "notes_on_the_results": {"notes": ["The zone's boundary is listed only where a wave doubles the cell. The softest mode there has 60% of its kinetic energy on I, 25% on N and 10% on C, and moves the atoms mostly along b. H moves furthest.", "A mode at Γ or on the zone's boundary is too soft, beside the calculation's noise, to be sure of its frequency or that it's real, so the displacements are unsettled and may be far off, and the sums at 50 to 200 K are less sure than the rest."]}, "run_times": {"this_property": ["r²SCAN+rVV10 single point (20 atoms, 72 k-points): 21 s on 4 vCPUs (Intel Xeon).", "r²SCAN+rVV10 single point, 140 runs: from 5 s (20 atoms, 72 k-points) to 47 s (40 atoms, 36 k-points) on 16 vCPUs, summing to 34 min.", "r²SCAN DFPT permittivity and Born charges with their ground state (20 atoms, 36 k-points, further k-points of its own for the field's response): 12 s on 16 vCPUs (AMD EPYC).", "phonopy, phonon spectrum and thermal properties from given force constants (20 atoms): 8 s on 4 vCPUs (AMD EPYC).", "phonopy, phonon density of states from given force constants (20 atoms): 4 s on 4 vCPUs (AMD EPYC).", "phonopy, phonon dispersion from given force constants (20 atoms): 1 s on 4 vCPUs (AMD EPYC).", "Together these used 9.1 vCPU-hours."]}}